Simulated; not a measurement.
{"formula": "Mn0.25Zn0.75Pd", "space_group": "P4/mmm", "property": "random alloy", "of": {"alloy": "Mn1-xZnxPd", "x": 0.75}, "method": {"name": "r²SCAN on a special quasirandom cell of 64 atoms, at 0 K and without the entropy of mixing", "program": "The DFT code, and icet 4.0 for the arrangement", "known_error": "We have no test on such alloys, and in our tests on eight alloys of two metals, the mixing energy missed the measured or fitted one by 17 meV per atom on average, and by 48 in Cu–Au."}, "notes": ["The cell's spins were started in the antiferromagnetic order that was found for MnPd. No other start was tried, so a lower state may exist, and a real alloy's spins may be disordered. The mixing energy is taken from each end member's own lowest state, which for PdZn has no moments.", "In our tests on metals, r²SCAN made strong magnets' moments 14% too large on average, and gave moments to many that have no magnetic order, which can also shift a mixing energy.", "The distances are means over each shared site's 12 nearest atoms."], "structure": {"cell": {"a": 2.889, "c": 3.394}, "sites": [[{"Mn": 0.25, "Zn": 0.75}, "1a", 0, 0, 0], ["Pd", "1d", 0.5, 0.5, 0.5]], "relaxed_in": "r²SCAN", "starting_structure": "one between the relaxed MnPd and PdZn, both begun in the structure of MnPd, which is a measured one from the Crystallography Open Database"}, "values": {"mixing_energy_meV_per_atom": 11.1, "interaction_parameter_eV_per_shared_site": 0.118, "formation_energy_eV_per_atom": -0.572, "net_spin_moment_μB_per_atom": null, "mean_sizes_of_spin_moments_in_atomic_spheres_μB": {"Mn": 4.12}, "density_g_per_cm3": 9.92, "volume_Å3_per_atom": 14.17, "volume_above_vegards_law_percent": 0.3, "mean_nearest_neighbour_distances_Å": {"Mn–Mn": 2.83, "Mn–Zn": 2.89, "Mn–Pd": 2.68, "Zn–Zn": 2.9, "Zn–Pd": 2.65}}, "ground_state": {"method": "r²SCAN", "program": "dft", "energy_above_hull_meV_per_atom": 11}, "notes_on_the_results": {"notes": ["The mixing energy takes the end members on the cell's own k-points, and would be 11.0 meV per atom with them on their usual meshes. In our tests on small cells of metals, the k-points left errors of up to 4 meV per atom in the mixing energy.", "The cell's net moment of 0.15 μB per atom doesn't count as a value, since it depends on how this one arrangement shares the atoms between the two directions of spin.", "The structure is the supercell's average, in MnPd's symmetry, and the atoms lie up to 0.10 Å from its sites. A learned potential took the relaxation's first steps, and DFT finished it.", "The formation energy is relative to antiferromagnetic δ-Mn (lower in r²SCAN than its usual form), hcp Zn and fcc Pd (ferromagnetic in r²SCAN, unlike the real metal; the moments lower that metal by about 10 meV per Pd atom)."]}, "run_times": {"this_property": ["r²SCAN single point, 22 runs (spin-polarised): from 4 s (2 atoms, 288 k-points) to 27 s (2 atoms, 2,592 k-points, light settings) on 4 vCPUs, summing to 3.8 min.", "r²SCAN relaxation, 12 runs (spin-polarised): from 5 s (2 atoms, 1,134 k-points, 2 steps) to 43 s (4 atoms, 3,388 k-points, 5 steps) on 4 vCPUs, summing to 4.3 min.", "r²SCAN relaxation (2 atoms, 6,936 k-points, spin-polarised, 6 steps): 8 s on 16 vCPUs (AMD EPYC).", "r²SCAN single point (2 atoms, 2,420 k-points, spin-polarised, light settings): 12 s on 4 vCPUs (Intel Xeon 6975P-C).", "r²SCAN single point with band energies (4 atoms, 3,528 k-points, bands at 328 k-points, spin-polarised): 55 s on 4 vCPUs (Intel Xeon Platinum 8175M).", "The learned potential PET-MAD, first guess at the structure, which DFT may not use (2 atoms): 15 s on 4 vCPUs (AMD EPYC).", "r²SCAN single point, 7 runs: from 6 s (2 atoms, 320 k-points, spin-polarised) to 1.8 min (4 atoms, 1,920 k-points, spin-polarised) on 4 vCPUs (Intel Xeon), summing to 2.7 min.", "r²SCAN single point (64 atoms, 120 k-points, spin-polarised): 7.0 min on 16 vCPUs (AMD EPYC).", "r²SCAN relaxation, 4 runs (2 atoms): from 8 s (1,200 k-points, 3 steps) to 18 s (7,168 k-points, 4 steps) on 4 vCPUs (Intel Xeon), summing to 54 s.", "r²SCAN relaxation (64 atoms, 4×4×4 k-mesh, spin-polarised, 6 steps): 13 min on 16 vCPUs (Intel Xeon).", "r²SCAN single point with band energies (2 atoms, 1,536 k-points, bands at 623 k-points): 8 s on 4 vCPUs (Intel Xeon).", "The learned potential PET-OMat, relaxations of the shaken end members, with the choice of their supercell (64 atoms): 25 s on 4 vCPUs (AMD EPYC).", "icet and the learned potential PET-OMat, search for a special quasirandom structure, and its relaxation to start DFT from (64 atoms): 45 s on 4 vCPUs (AMD EPYC).", "Together these used 6.2 vCPU-hours.", "Its runs, timed or not, include those on its pure end members."]}}